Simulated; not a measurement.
{"formula": "Ba2CoF6", "space_group": "Cmce", "property": "Bader charges", "method": {"name": "r²SCAN+U (U = 2.3 eV on Co), with Bader's analysis of the density", "program": "our DFT code", "known_error": "In our tests on over 100 crystals, our DFT code's and VASP's mean charges of an element differed by 0.01 e in the median, and by about 0.3 e at most, in perchlorates, where our DFT code's match a calculation with all the electrons."}, "notes": ["A Bader charge is not an oxidation state: in a salt it's usually smaller, and in an alloy it also counts how the atoms share the space.", "Our own script averages the atoms' charges, and gives any maximum of the density on a bond between two like atoms of a non-metal or metalloid to those atoms.", "The remaining notes are on the crystal's structure and ground state.", "In our tests on five chlorides and bromides, the gap in r²SCAN with a U was up to 1.5 eV too narrow. We have tested no fluoride, whose gap may be several eV too narrow.", "r²SCAN+U can choose the wrong magnetic order, or give one to a crystal that really has none."], "caution": "The crystal's structure or ground state is in some doubt; see the notes after the results.", "structure": {"cell": {"a": 7.881, "b": 10.334, "c": 7.412}, "sites": [["Ba", "8f", 0, 0.1756, 0.3911], ["Co", "4a", 0, 0, 0], ["F", "8f", 0, 0.0779, 0.7359], ["F", "16g", 0.1676, 0.1385, 0.0756]], "relaxed_in": "r²SCAN+U (U = 2.3 eV on Co)", "starting_structure": "a calculated one from the Alexandria database"}, "values": {"mean_charges_e": {"Ba": 1.72, "Co": 1.52, "F": -0.83}, "mean_basin_volumes_Å3": {"Ba": 23.4, "Co": 9.3, "F": 15.7}}, "ground_state": {"method": "r²SCAN+U", "program": "our DFT code", "energy_above_hull_meV_per_atom": 30, "magnetic_order": "ferromagnetic", "kind_of_order_is_decided_in_this_method": false}, "notes_on_the_results": {"notes": ["The remaining notes are on the crystal's structure and ground state.", "Another structure of this formula, one built by analogy with a form of Ba₂CuF₆, in space group Cmce too but with its atoms arranged differently, lies 28 meV per atom below the crystal.", "Another structure of this formula, one from the Materials Project in space group I4/mmm, lies 23 meV per atom below the crystal.", "The magnetic order is undecided, since the lowest states are too close to rank with confidence."]}, "run_times": {"this_property": ["Our DFT code, r²SCAN+U single point with Bader charges (18 atoms, 128 k-points, spin-polarised): 35 s on 16 vCPUs (AMD EPYC)."]}}